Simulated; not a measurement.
{"formula": "Ca2Te2O7", "space_group": "Cm", "property": "spontaneous polarisation and its reversal", "method": {"name": "r²SCAN, by the Berry phase along a path from a relaxed non-polar structure, at 0 K", "program": "The DFT code, with our own scripts for that structure, the path, the branch and the barrier", "known_error": "No measurement tests this route's polarisation, but those of 22 ferroelectric phases were typically 28% from the measured ones in our tests."}, "notes": ["The polarisation by this route is the change from the reference, a non-polar structure halfway to the reversed crystal, on the one branch that the Berry phase follows over 10 points of a path from there to the crystal, which are interpolated and not relaxed. It is the charge that this route carries, and one that moves other atoms, or turns whole molecules, can give another size or the opposite sign.", "The components add as vectors along the cell's oblique axes, and so aren't projections.", "The reference was relaxed with its symmetry held, and is given with its own axes, origin and order of sites.", "The search went on to far references, which take a large shear, or a shift of over 1.2 Å for some atom or 0.56 Å as a root mean square.", "Of two far references that were found, DFT was given only the one that a learned potential, PET-OMat, chose after relaxing each itself. No value here is the potential's.", "References were sought only in the crystal's primitive cell. An antipolar order that needs a larger cell wasn't tried, and could lie far lower, even below the crystal.", "The values leave out spin–orbit coupling.", "The remaining notes are on the crystal's structure and ground state.", "The gap in r²SCAN is typically 20 to 30% too narrow, by our tests."], "caution": "Some of these results are doubtful; see the notes after them.", "values": {"spontaneous_polarisation_μC_per_cm2": null, "switching_barrier_upper_bound_meV_per_atom": 171, "polar_well_depth_upper_bound_meV_per_atom": 138, "ideal_switching_field_upper_bound_MV_per_cm": null, "polarisation_by_this_route_μC_per_cm2": 69.0, "its_components_along_the_axes_μC_per_cm2": {"a": -66.7, "c": 17.4}, "quanta_between_branches_μC_per_cm2": {"a": 74.3, "c": 51.4}, "shifts_along_the_polarisation_Å": {"Ca": 0.11, "Te1": 0.14, "Te2": 0.64, "O1": -0.47, "O2": 0.32, "O3": 0.04, "O4": 0.01, "O5": 0.05}, "reference_band_gap_eV": 0.58, "reference_energy_above_the_crystal_meV_per_atom": 138, "reference_structure": {"space_group": "C2/m", "cell": {"a": 7.039, "b": 9.388, "c": 5.712, "beta": 95.71}, "sites": [["Ca", "4g", 0, 0.302, 0], ["Te", "4i", 0.2636, 0, 0.3872], ["O", "2c", 0, 0, 0.5], ["O", "4i", 0.4681, 0, 0.7174], ["O", "8j", 0.223, 0.1589, 0.1922]]}}, "structure": {"cell": {"a": 7.392, "b": 8.437, "c": 5.11, "beta": 90.26}, "sites": [["Ca", "4b", 0, 0.2255, 0], ["Te", "2a", 0.2151, 0, 0.5255], ["Te", "2a", 0.7038, 0, 0.4677], ["O", "2a", 0.0991, 0, 0.2062], ["O", "2a", 0.4375, 0, 0.3232], ["O", "2a", 0.9701, 0, 0.6762], ["O", "4b", 0.2436, 0.3367, 0.2315], ["O", "4b", 0.2705, 0.1761, 0.7262]], "relaxed_in": "r²SCAN", "starting_structure": "a calculated one from the Alexandria database"}, "ground_state": {"method": "r²SCAN", "program": "dft", "energy_above_hull_meV_per_atom": 64, "magnetic_order": "none"}, "notes_on_the_results": {"notes": ["The polarisation is given as this route's and not as the crystal's, since the route breaks covalent bonds of O and Te, and so doesn't show that a field could reverse the crystal.", "The shifts of the crystal's sites run from the reference to the crystal, and are measured from the mean of the O atoms. The largest shift in any direction is 0.84 Å, of Te.", "The path has a hump, 60% of the way from the crystal to the reference. It may be far smaller or absent on a better path, and another route could be easier. Without the hump, the barrier would be the reference's own height.", "No switching field is given, since the polarisation, as interpolated over 8 even steps, grows only slowly along part of the path, or falls there.", "The path has a gap at every point that was calculated.", "A far one, in space group P-1, lies 361 meV per atom above the crystal. It gives no polarisation, since it has no gap, or one under 0.15 eV, in r²SCAN (whose gaps are usually too narrow).", "The remaining notes are on the crystal's structure and ground state.", "The crystal's relaxation moved far from the starting structure."]}, "run_times": {"this_property": ["r²SCAN relaxation, 2 runs (11 atoms): 14 s (60 k-points, 5 steps) and 25 s (54 k-points, 10 steps) on 4 vCPUs (AMD EPYC).", "r²SCAN relaxation, 4 runs (11 atoms): from 7 s (96 k-points, 3 steps) to 17 s (294 k-points, 6 steps) on 16 vCPUs (AMD EPYC), summing to 50 s.", "r²SCAN single point (11 atoms, 240 k-points): 22 s on 4 vCPUs (AMD EPYC).", "r²SCAN single point (11 atoms, 700 k-points): 15 s on 16 vCPUs (AMD EPYC).", "r²SCAN single point with band energies (11 atoms, 144 k-points, bands at 205 k-points): 8 s on 16 vCPUs (AMD EPYC).", "r²SCAN single point with band energies, 2 runs (11 atoms, 144 k-points): 13 s (bands at 12 k-points) and 15 s (bands at 10 k-points) on 4 vCPUs (AMD EPYC).", "r²SCAN single point with Berry-phase polarisation, 11 runs (11 atoms, 8×8×8 k-mesh): 13 to 20 s each on 16 vCPUs (AMD EPYC), summing to 2.9 min.", "The learned potential PET-OMat, screening of polarisation-switching paths (11 atoms, 2 paths): 19 s on 4 vCPUs (AMD EPYC).", "Together these used 74 vCPU-minutes."]}}